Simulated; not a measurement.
{"formula": "Al4SiC4", "space_group": "P6_3mc", "property": "point defect", "of": {"defect": "Si vacancy"}, "method": {"name": "HSE06 supercell at one k-point, with the atoms held where r²SCAN left them after a search in PBEsol, and corrected for its size", "program": "VASP 6.6.1, with our DFT code for the band gap and the permittivities, and pydefect 0.10.1 for the correction", "known_error": "This sort of defect wasn't checked systematically, but donors' levels deeper than 0.1 eV were 0.3 eV from measured ones on average, and anion vacancies' 0.5 eV."}, "notes": ["Charges from +2 to −4 were calculated, in a supercell of 126 atoms whose images lie 8.7 Å apart. There, at one mean-value k-point, away from Γ, VASP relaxed 46 defect structures with PBEsol, and then, with r²SCAN, the best at each charge that the defect held. A relaxation stops, often at its first step in the second functional, once it is predicted to gain under 4 meV more in the first or 8 meV in the second, and that gain is counted. One that runs out of steps may have up to 50 meV left. The size correction (after Kumagai and Oba) uses a static permittivity of 13.6 to 16.2 by axis.", "At a charge of −2 or above, the vacancy's holes can bond the anions around it in many ways. So further starting structures brought those anions together, or moved one towards the empty site. The most promising new structures, if any, were also relaxed in r²SCAN, and count where it finds them clearly lower. A still lower one isn't ruled out.", "The remaining notes are on the crystal's structure and ground state.", "The gap in r²SCAN is typically 20 to 30% too narrow, by our tests."], "caution": "Some of these results are doubtful; see the notes after them.", "values": {"host_band_gap_eV": 1.94, "stable_charges": null, "transition_levels": [{"charges": "+2/+1", "above_valence_band_eV": 1.04, "below_conduction_band_eV": 0.89}, {"charges": "+1/0", "above_valence_band_eV": null, "below_conduction_band_eV": null}, {"charges": "0/-2", "above_valence_band_eV": null, "below_conduction_band_eV": null}, {"charges": "-2/-4", "above_valence_band_eV": null, "below_conduction_band_eV": null}]}, "structure": {"cell": {"a": 3.276, "c": 21.689}, "sites": [["Al", "2a", 0, 0, 0], ["Al", "2b", "1/3", "2/3", 0.0849], ["Al", "2b", "1/3", "2/3", 0.3035], ["Al", "2b", "1/3", "2/3", 0.8956], ["Si", "2a", 0, 0, 0.1858], ["C", "2a", 0, 0, 0.1], ["C", "2a", 0, 0, 0.3488], ["C", "2b", "1/3", "2/3", 0.2132], ["C", "2b", "1/3", "2/3", 0.9836]], "relaxed_in": "r²SCAN", "starting_structure": "a measured one from the Crystallography Open Database"}, "ground_state": {"method": "r²SCAN", "program": "our DFT code", "energy_above_hull_meV_per_atom": 51, "magnetic_order": "none"}, "notes_on_the_results": {"notes": ["VASP then ran HSE06 on seven of the defect's structures and on the perfect cell, with the atoms held. Those are the states that were stable in r²SCAN or might become so, and the hybrid hasn't tested any other charge. The valence-band top is the perfect cell's highest level, moved by r²SCAN's step from its k-point to the true top, and the gap of 1.9 eV is HSE06's by our DFT code.", "The study in r²SCAN has these doubts. The closed shell at a charge of 0 came out unstable beside a stable open one, from whose structure it wasn't started. So a lower form or spin of it may have been missed, and its energy and levels aren't settled. The closed shell at a charge of −2 came out unstable beside a stable open one, from whose structure it wasn't started. So a lower form or spin of it may have been missed, and its energy and levels aren't settled. That charge may be the lowest in mid-gap, so the energy there isn't settled. With the Fermi level at the conduction-band bottom, Al on Si's site and a distant vacancy of Al together cost 4.3 eV less, so there this vacancy may turn into such a pair. The hybrid ran only on its structures, so a level beside a charge of 0 and −2 isn't settled here either.", "As the Fermi level rises through the gap, the defect's charge seems to go from +2 to +1, then 0, then −2, then −4. (+2/+1) lies 1.04 eV above the valence-band top and 0.89 eV below the conduction-band bottom. (+1/0) isn't settled, and came out 1.29 eV above the valence-band top and 0.65 eV below the conduction-band bottom. (0/−2) isn't settled, and came out 1.35 eV above the valence-band top and 0.59 eV below the conduction-band bottom. It takes more than one electron at once (negative U), and there the charge −1 lies 0.17 eV higher. (−2/−4) isn't settled, and came out 1.47 eV above the valence-band top and 0.47 eV below the conduction-band bottom. It takes more than one electron at once, but there the charge −3 lies 0.03 eV higher, so near that a negative U isn't shown.", "Counting from the valence-band top, the study from r²SCAN's energies, in the same gap, has (+2/+1) at 1.09 eV; (+1/−3) at 1.30 eV; (−3/−4) at 1.73 eV. Not all of that study's levels are settled.", "At a charge of −4, its 4 nearest C (at first 1.86 to 1.98 Å away) move about 0.3 Å outwards. At a charge of −2, one C atom nearby moves 2.3 Å, into the empty site, and then has 3 C at 1.64 to 1.70 Å and 1 Al at 1.99 Å. At a charge of 0, one C atom nearby moves 2.6 Å, into the empty site, and then has 3 C at 1.44 to 1.57 Å. At a charge of +1, with one unpaired electron and 50% of the atoms' spin on two Si, one C atom nearby moves 2.6 Å, into the empty site, and then has 3 C at 1.44 to 1.58 Å. At a charge of +2, one C atom nearby moves 2.3 Å, into the empty site, and then has 3 C at 1.55 to 1.60 Å.", "At a charge of −2, 0, +1 and +2 it has in effect become C on Si's site beside a vacancy of C. No barrier to that change was calculated, so a plain vacancy may persist, with other levels. Only the nearest neighbours are listed, so longer bonds may be left out.", "The remaining notes are on the crystal's structure and ground state.", "Learned potentials relaxed some other structures of this formula and put them higher, and DFT didn't calculate them, so one may still be lower."]}, "run_times": {"this_property": ["Our DFT code, r²SCAN single point (18 atoms, 98 k-points): 9 s on 4 vCPUs (Intel Xeon).", "Our DFT code, HSE06 single point (18 atoms, 128 k-points): 42 s on 16 vCPUs (AMD EPYC).", "Our DFT code, r²SCAN single point with band energies (18 atoms, 162 k-points, bands at 4 k-points): 12 s on 4 vCPUs (AMD EPYC).", "Our DFT code, r²SCAN DFPT Γ-point phonons, permittivity and Born charges with their ground state (18 atoms, 128 k-points, further k-points of its own for the field's response): 30 s on 16 vCPUs (AMD EPYC).", "pydefect, finite-size charge corrections, 48 runs: 2 to 4 s each on 4 vCPUs, summing to 2.2 min.", "Its runs, timed or not, include those on the perfect crystal, and the semilocal search for the defect's structures."]}}